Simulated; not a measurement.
{"formula": "LaVN3", "space_group": "P1", "property": "Pockels effect", "method": {"name": "r²SCAN perturbation theory for χ⁽²⁾, the Raman tensors, the Born charges and the vibrations at Γ, in a clamped cell at 0 K and at low optical frequency", "program": "The DFT code, with our own scripts for combining those by Veithen, Gonze and Ghosez's formula", "known_error": "In our tests on three crystals whose gaps in r²SCAN are under 1.5 eV, CdSe's r was 0.9 times the measured one, GaAs's 1.4 times, and CuCl's had the wrong sign."}, "notes": ["r is in Voigt's notation, with x along a, y along b and z normal to both. Symmetry gives the entries that aren't listed, and all change sign in the inverted crystal.", "Each largest value is over all polarisations of the light and directions of the field. The field's sense, which isn't given, is the one that makes r positive, and its parts' signs follow that.", "A field E changes the refractive index n by −n³rE/2.", "The electrons' and the ions' parts are given for the six largest entries only."], "values": {"largest_r_pm_per_V": 9.91, "largest_n3r_pm_per_V": 354, "largest_n3r_over_the_permittivity_along_the_field_pm_per_V": 14.4, "of_the_largest_r": {"light_polarised": "at θ = 17° from z and φ = 7° from x", "field": "at θ = 21° from z and φ = 25° from x", "electrons_part_pm_per_V": 3.87, "ions_part_pm_per_V": 6.04, "clamped_permittivity_along_the_field": 25.7, "vibrations_that_give_most": [{"frequency_cm-1": 216, "part_pm_per_V": 1.16, "kinetic_energy": "46% on N, 29% on V and 25% on La"}, {"frequency_cm-1": 419, "part_pm_per_V": 1.0, "kinetic_energy": "86% on N and 13% on V"}, {"frequency_cm-1": 296, "part_pm_per_V": 0.96, "kinetic_energy": "55% on V and 40% on N"}]}, "of_the_largest_n3r": {"light_polarised": "at θ = 26° from z and φ = 21° from x", "field": "at θ = 20° from z and φ = 11° from x", "refractive_index": 3.325, "r_pm_per_V": 9.63, "electrons_part_pm_per_V": 4.01, "ions_part_pm_per_V": 5.62, "vibrations_that_give_most": [{"frequency_cm-1": 216, "part_pm_per_V": 1.44, "kinetic_energy": "46% on N, 29% on V and 25% on La"}, {"frequency_cm-1": 419, "part_pm_per_V": 1.0, "kinetic_energy": "86% on N and 13% on V"}]}, "of_the_largest_n3r_over_the_permittivity": {"light_polarised": "at θ = 26° from z and φ = 29° from x", "field": "at θ = 8° from z and φ = −27° from x", "refractive_index": 3.337, "r_pm_per_V": 9.23, "electrons_part_pm_per_V": 3.45, "ions_part_pm_per_V": 5.77, "clamped_permittivity_along_the_field": 23.8, "vibrations_that_give_most": [{"frequency_cm-1": 216, "part_pm_per_V": 1.75, "kinetic_energy": "46% on N, 29% on V and 25% on La"}, {"frequency_cm-1": 419, "part_pm_per_V": 1.0, "kinetic_energy": "86% on N and 13% on V"}]}, "r_pm_per_V": {"r33": -8.94, "r51": -4.29, "r11": 3.44, "r13": -3.21, "r22": 2.99, "r32": -2.08, "r61": 2.08, "r42": 1.95, "r53": -1.31, "r31": -1.3, "r12": 1.2, "r43": -1.09, "r23": 0.88, "r41": 0.27, "r52": 0.26, "r63": -0.06, "r21": -0.06, "r62": 0.05}, "electrons_parts_pm_per_V": {"r33": -2.67, "r51": -2.31, "r11": -0.45, "r13": -2.02, "r22": 0.04, "r32": -0.62}, "ions_parts_pm_per_V": {"r33": -6.28, "r51": -1.98, "r11": 3.89, "r13": -1.2, "r22": 2.95, "r32": -1.46}, "refractive_indices_for_light_polarised": {"at θ = 47° from z and φ = −107° from x": 2.983, "at θ = 66° from z and φ = 139° from x": 3.241, "at θ = 53° from z and φ = 30° from x": 3.424}}, "structure": {"cell": {"a": 3.616, "b": 5.977, "c": 6.25, "alpha": 106.29, "beta": 96, "gamma": 91}, "sites": [["La", "1a", 0, 0, 0], ["La", "1a", 0.0647, 0.5448, 0.4575], ["V", "1a", 0.5254, 0.5002, 0.9764], ["V", "1a", 0.5897, 0.0312, 0.479], ["N", "1a", -0.0029, 0.4365, 0.036], ["N", "1a", 0.1209, 0.048, 0.6126], ["N", "1a", 0.4158, 0.1611, 0.7761], ["N", "1a", 0.5198, 0.6774, 0.8028], ["N", "1a", 0.5505, 0.7415, 0.2881], ["N", "1a", 0.5533, 0.2165, 0.3125]], "relaxed_in": "r²SCAN", "starting_structure": "a calculated one from the Materials Project"}, "ground_state": {"method": "r²SCAN", "program": "dft", "energy_above_hull_meV_per_atom": 52, "magnetic_order": "none"}, "notes_on_the_results": {"notes": ["The electrons' response keeps r²SCAN's own gap, which is about 0.9 eV on its k-mesh, though a mesh can miss the band edges. The cell is clamped, as above its acoustic resonances, so the part that a piezoelectric strain adds is left out.", "The remaining notes are on the crystal's structure and ground state.", "At its size, the gap in r²SCAN is typically 20 to 40% too narrow, by our tests, and can be under half the real one."]}, "run_times": {"this_property": ["r²SCAN DFPT Raman tensors and χ⁽²⁾ with their ground state (10 atoms, 112 k-points, further k-points of its own for the field's response): 2.3 min on 16 vCPUs (AMD EPYC).", "r²SCAN DFPT Γ-point phonons, permittivity and Born charges with their ground state (10 atoms, 200 k-points, further k-points of its own for the field's response): 7 s on one H100 GPU.", "Together these used 37 vCPU-minutes and 7 s of an H100."]}}